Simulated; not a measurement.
{"formula": "CrRh4ZnGa2", "space_group": "P4/mmm", "property": "magnetic moments under pressure", "method": {"name": "r²SCAN, from cells of slightly less and more volume with the shape and atoms relaxed, at 0 K", "program": "dft", "known_error": "In our tests of r²SCAN on three strongly magnetic metals, the net moment's fall with pressure was within 12% of the measured one in two of them, but three times too small in YFe₂, and in 29 crystals whose d ln m/d ln V was 1 or more, another meta-GGA found no magnetic order in half, and typically differed by a factor of two in the rest."}, "notes": ["The remaining notes are on the crystal's structure and ground state.", "r²SCAN can give a metal moments that are too large, or that the real one lacks, and can choose the wrong order."], "values": {"log_moment_slope_with_log_volume": 0.95, "hydrostatic_bulk_modulus_GPa": 208}, "structure": {"cell": {"a": 4.234, "c": 6.001}, "sites": [["Cr", "1a", 0, 0, 0], ["Rh", "4i", 0, 0.5, 0.2496], ["Zn", "1d", 0.5, 0.5, 0.5], ["Ga", "1b", 0, 0, 0.5], ["Ga", "1c", 0.5, 0.5, 0]], "relaxed_in": "r²SCAN", "starting_structure": "a calculated one from the Open Quantum Materials Database"}, "ground_state": {"method": "r²SCAN", "program": "dft", "energy_above_hull_meV_per_atom": 0, "magnetic_order": "antiferromagnetic"}, "notes_on_the_results": {"notes": ["With 2% less and more volume (steps of 0.02 in ln V), and the shape and atoms relaxed, in the same magnetic order, the pressure changes by +4.36 and −3.95 GPa, which is a bulk modulus of 208 GPa. Each 1% of volume changes a by 0.34% and c by 0.32%.", "The integral of the spin density's size, which is 0.43 μB per atom, changes by −1.88% when squeezed and by +1.91% when stretched, so d ln m/d ln V is 0.95."]}, "run_times": {"this_property": ["r²SCAN relaxation in a fixed cell, 8 runs (16 atoms, 384 k-points, spin-polarised): from 34 s (1 step) to 56 s (3 steps) on 16 vCPUs (AMD EPYC), summing to 5.9 min."]}}